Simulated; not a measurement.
{"formula": "C4H6Cl2N2OV", "space_group": "P-1", "property": "relaxed structure and formation energy", "method": {"name": "r²SCAN+rVV10", "program": "dft", "known_error": "On molecular and organic crystals with hydrogen in our tests, none with a Hubbard U, it put 14 formation energies 0.1 eV per atom below their measured enthalpies, and made volumes 5% too small, on average. Its competing phases and elements may have used any of our builds. Put on one zero, their energies agreed within 0.13 meV per atom in nine of ten, but about one magnetic run in fifty ended in another state."}, "notes": ["The hull is built from a list of measured and predicted phases of these elements, in the same method. Most of those were relaxed by a learned potential and then loosely by DFT, which in a few left the potential's cell as it was.", "In our tests the cohesive energies of 22 transition metals missed by 0.4 eV per atom on average, and a compound carries its elements' errors in proportion.", "The formation energy leaves out zero-point energy, which matters with so much hydrogen.", "The cohesive energy is relative to free atoms, and not to free molecules.", "An organic compound can lie far above the hull and still keep, since its bonds change only over high barriers.", "The groups are judged by their atoms' distances, and leave out bonds to metals.", "A label such as C1 counts that element's sites, in the structure's order.", "Our list of phases has no other structure of this formula, so none was compared.", "Without a U, the gap in r²SCAN+rVV10 of a compound with moments on an open d shell can be several times too narrow.", "r²SCAN+rVV10 can choose the wrong magnetic order, or give one to a crystal that really has none."], "caution": "Some of these results are doubtful; see the notes after them.", "structure": {"cell": {"a": 6.653, "b": 7.699, "c": 8.585, "alpha": 87.04, "beta": 70.37, "gamma": 77.51}, "sites": [["V", "2i", 0.1058, 0.0668, 0.1738], ["C", "2i", 0.2333, 0.1492, 0.5859], ["C", "2i", 0.3832, 0.2459, 0.4764], ["C", "2i", 0.3751, 0.3119, 0.9076], ["C", "2i", 0.5077, 0.4172, 0.7917], ["O", "2i", 0.2939, 0.9917, 0.2483], ["N", "2i", 0.1158, 0.0703, 0.6749], ["N", "2i", 0.2667, 0.2285, -0.0006], ["H", "2i", 0.3115, 0.3881, 0.4963], ["H", "2i", 0.4129, 0.2067, 0.3488], ["H", "2i", 0.4028, 0.5125, 0.7381], ["H", "2i", 0.4165, 0.5103, 0.1457], ["H", "2i", 0.3629, 0.6699, 0.3036], ["H", "2i", 0.5383, 0.2157, 0.5001], ["Cl", "2i", 0.0727, 0.679, 0.6564], ["Cl", "2i", 0.2069, 0.8367, 0.967]], "relaxed_in": "r²SCAN+rVV10", "before_relaxation": {"source": "a measured one from the Crystallography Open Database", "space_group": "P-1", "cell": {"a": 7.024, "b": 8.139, "c": 8.712, "alpha": 86.54, "beta": 66.81, "gamma": 74.37}, "sites": [["V", "2i", 0.0816, 0.0635, 0.1754], ["C", "2i", 0.2179, 0.1565, 0.5737], ["C", "2i", 0.3412, 0.2589, 0.4546], ["C", "2i", 0.3514, 0.295, 0.9132], ["C", "2i", 0.4873, 0.3945, 0.8008], ["O", "2i", 0.2642, 0.9931, 0.2454], ["N", "2i", 0.1234, 0.0747, 0.6674], ["N", "2i", 0.244, 0.2175, 0.0012], ["H", "2i", 0.2742, 0.3801, 0.4895], ["H", "2i", 0.3445, 0.2385, 0.3437], ["H", "2i", 0.3981, 0.5071, 0.7916], ["H", "2i", 0.4089, 0.5917, 0.1552], ["H", "2i", 0.4355, 0.6649, 0.3099], ["H", "2i", 0.4882, 0.2274, 0.45], ["Cl", "2i", 0.12, 0.6941, 0.6446], ["Cl", "2i", 0.2123, 0.843, 0.9602]]}}, "values": {"formation_energy_eV_per_atom": -0.522, "energy_above_hull_meV_per_atom": 262, "cohesive_energy_eV_per_atom": 4.58, "band_gap_eV": 2.15, "gap_is_direct": false, "least_direct_gap_eV": 2.18, "density_g_per_cm3": 1.81, "volume_Å3_per_atom": 12.63, "magnetic_order": "ferromagnetic", "kind_of_order_is_decided_in_this_method": false, "net_moment_μB_per_formula_unit": 1.0, "covalent_groups_of_non_metals_per_formula_unit": {"C2H3N": 2}, "dimensions_of_bonding": 0, "is_polar": false, "nearest_neighbours_Å": {"C–H": 1.09, "C–N": 1.15, "V–O": 1.58, "V–Cl": 2.34}, "neighbours": {"V": "1 O at 1.58 Å, 2 N at 2.05 and 2.06 Å and 3 Cl (1 at 2.34, 1 at 2.40 and 1 at 2.70 Å) [VON₂Cl₃ octahedron, uneven bonds, angles 78 to 100°]", "C1 and C3": "1 N at 1.15 Å and 1 C at 1.43 to 1.44 Å (N–C–C 179°)", "C2 and C4": "3 H at 1.09 Å and 1 C at 1.43 to 1.44 Å", "O": "1 V at 1.58 Å", "N1 and N2": "1 C at 1.15 Å and 1 V at 2.05 to 2.06 Å (C–N–V 173 to 177°)", "H1, H2, H3, H4, H5 and H6": "1 C at 1.09 Å", "Cl1": "1 V at 2.34 Å", "Cl2": "2 V at 2.40 and 2.70 Å (102° apart)"}, "shortest_distances_of_other_pairs_Å": {"V–V": 3.96}, "lowest_mixture_of_other_formulas": [{"formula": "NH4Cl", "space_group": "P-43m", "share_of_atoms": 0.333, "formation_energy_eV_per_atom": -0.706, "structure_is_from": "the Materials Project"}, {"formula": "(NH4)2V(NH3)Cl5", "space_group": "Pnma", "share_of_atoms": 0.278, "formation_energy_eV_per_atom": -0.88, "structure_is_from": "the Materials Project"}, {"formula": "C", "share_of_atoms": 0.25}, {"formula": "V4O7", "space_group": "P-1", "share_of_atoms": 0.098, "formation_energy_eV_per_atom": -2.725, "structure_is_from": "the Materials Project"}, {"formula": "VN", "space_group": "P-6m2", "share_of_atoms": 0.026, "formation_energy_eV_per_atom": -1.436, "structure_is_from": "the Materials Project"}, {"formula": "N2", "share_of_atoms": 0.015}], "energy_above_that_mixture_meV_per_atom": 262}, "measured": ["Measured at 120 K: a = 7.024 Å, b = 8.139 Å, c = 8.712 Å, α = 86.54°, β = 66.81° and γ = 74.37° (Dastych et al., Acta Crystallographica E, 2011; COD 2232042). The relaxed volume is 8.2% smaller. In the measured cell, the relaxed fractional coordinates put the farthest atom 0.66 Å from its measured place.", "Measured: volume 13.76 Å³/atom (120 K, diffraction)."], "notes_on_the_results": {"notes": ["DFT reaches this structure both by itself and after a learned potential has taken the relaxation's first steps. No distortion of lower symmetry was looked for, except any that an order of spins or orbitals brings, so the crystal may be unstable against one.", "Another state ties with parallel spins, which are shown by convention.", "The lowest orders that were compared lie within 1 meV per magnetic atom of each other, so in this method the crystal would order only below about 10 K, if at all, unless other pairs of spins couple more strongly.", "Its volume ends 8% smaller than in the measured structure from which it began. The calculation leaves out thermal and zero-point expansion.", "Through its 1 O, 2 N and 3 Cl, V shares an edge with 1 V. That count leaves out C.", "The strongest bonds, judged by their lengths, form separate V₂C₈O₂N₄H₁₂Cl₄ groups, and the shortest contact between those is O–H at 2.30 Å. Between atoms other than H it is C–O at 2.87 Å.", "The formation energy is relative to bcc V, graphite, O₂ molecules, N₂ molecules, H₂ molecules and Cl₂ molecules.", "The magnetic order is undecided, since the lowest states are too close to rank with confidence.", "The band gap is indirect, from a point near k = (0.28, 0.46, 0.34) to the zone-boundary point k = (0, 0, 0.5). Both edges of the gap belong to the majority spin. The least direct gap within one spin lies at a point near k = (0.05, 0.48, 0.16). Here k is in the reciprocal axes of the conventional cell."]}, "run_times": {"relaxation_and_ground_state": ["The learned potential PET-OMat, first guess at the structure, which DFT may not use (32 atoms): 13 s on 4 vCPUs (Intel Xeon).", "r²SCAN+rVV10 single point, 32 runs: from 6 s (32 atoms, 18 k-points, light settings) to 22 s (64 atoms, 24 k-points, spin-polarised, light settings) on 16 vCPUs (AMD EPYC), summing to 6.2 min.", "r²SCAN+rVV10 relaxation, 8 runs (spin-polarised): from 11 s (32 atoms, 32 k-points, 2 steps) to 66 s (64 atoms, 12 k-points, 13 steps) on 16 vCPUs (AMD EPYC), summing to 4.0 min.", "r²SCAN+rVV10 single point with band energies, 2 runs (32 atoms, 96 k-points, spin-polarised): 35 s (bands at 61 k-points) and 49 s (bands at 106 k-points) on 16 vCPUs (AMD EPYC).", "Together these used 3.1 vCPU-hours."]}}